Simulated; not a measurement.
{"formula": "Ti8VSb2", "space_group": "Immm", "property": "relaxed structure and formation energy", "method": {"name": "r²SCAN", "program": "dft", "known_error": "On magnetic metals in our tests, it missed measured formation enthalpies by 0.08 eV per atom and volumes by 2% on average. Its competing phases and elements may have used any of our builds. Put on one zero, their energies agreed within 0.13 meV per atom in nine of ten, but about one magnetic run in fifty ended in another state."}, "notes": ["A learned potential took the relaxation's first steps, and DFT finished it. No distortion of lower symmetry was looked for, except any that an order of spins or orbitals brings, so the crystal may be unstable against one.", "The values with spin–orbit coupling rest on a further run, with no atom moved and the spins started along c. All the others leave it out.", "The hull is built from a list of measured and predicted phases of these elements, in the same method. Most of those were relaxed by a learned potential and then loosely by DFT, which in a few left the potential's cell as it was.", "In our tests the cohesive energies of 22 transition metals missed by 0.4 eV per atom on average, and a compound carries its elements' errors in proportion.", "The states at the Fermi level are averaged over about 0.1 eV.", "A label such as Ti1 counts that element's sites, in the structure's order.", "The formation energy is relative to ω-Ti (lower in r²SCAN than its usual form), bcc V and rhombohedral Sb.", "Our list of phases has no other structure of this formula, so none was compared.", "r²SCAN can give a metal moments that are too large, or that the real one lacks, and can choose the wrong order."], "structure": {"cell": {"a": 4.709, "b": 6.238, "c": 13.158}, "sites": [["Ti", "4g", 0, 0.2564, 0], ["Ti", "4i", 0, 0, 0.1679], ["Ti", "8l", 0, 0.2316, 0.3678], ["V", "2b", 0, 0.5, 0.5], ["Sb", "4j", 0.5, 0, 0.3123]], "relaxed_in": "r²SCAN", "before_relaxation": {"source": "a calculated one from the Alexandria database", "space_group": "Immm", "cell": {"a": 4.699, "b": 6.238, "c": 13.244}, "sites": [["Ti", "4g", 0, 0.2556, 0], ["Ti", "4i", 0, 0, 0.1688], ["Ti", "8l", 0, 0.2339, 0.3658], ["V", "2b", 0, 0.5, 0.5], ["Sb", "4j", 0.5, 0, 0.3131]]}}, "values": {"formation_energy_eV_per_atom": -0.246, "energy_above_hull_meV_per_atom": 79, "cohesive_energy_eV_per_atom": 4.54, "band_gap_eV": 0.0, "states_at_fermi_level_per_eV_per_atom": 0.71, "unenhanced_sommerfeld_coefficient_mJ_per_K2_per_mol_of_atoms": 1.68, "density_g_per_cm3": 5.82, "volume_Å3_per_atom": 17.57, "magnetic_order": "antiferromagnetic", "kind_of_order_is_decided_in_this_method": true, "net_moment_μB_per_formula_unit": 0.0, "formation_energy_with_spin_orbit_eV_per_atom": -0.244, "band_gap_with_spin_orbit_eV": 0.0, "states_at_fermi_level_with_spin_orbit_per_eV_per_atom": 0.71, "dimensions_of_bonding": 3, "is_polar": false, "nearest_neighbours_Å": {"Ti–V": 2.41, "Ti–Ti": 2.73, "Ti–Sb": 2.86}, "neighbours": {"Ti1": "8 Ti at 2.73 to 3.20 Å, 2 V at 2.85 Å and 2 Sb at 2.90 Å", "Ti2": "8 Ti (2 at 2.73, 4 at 2.93 and 2 at 3.00 Å), 4 Sb (2 at 3.03 and 2 at 3.13 Å) and 2 V at 3.23 Å", "Ti3": "1 V at 2.41 Å, 3 Sb (2 at 2.86 and 1 at 2.90 Å) and 8 Ti at 2.89 to 3.48 Å", "V": "12 Ti (4 at 2.41, 4 at 2.85 and 4 at 3.23 Å) [distorted cuboctahedron]", "Sb": "12 Ti at 2.86 to 3.13 Å [anticuboctahedron]"}, "lowest_mixture_of_other_formulas": [{"formula": "Ti3Sb", "space_group": "Pm-3n", "share_of_atoms": 0.727, "formation_energy_eV_per_atom": -0.444, "structure_is_from": "the Materials Project"}, {"formula": "TiV2", "space_group": "I4/mmm", "share_of_atoms": 0.136, "formation_energy_eV_per_atom": -0.016, "structure_is_from": "Alexandria"}, {"formula": "Ti", "share_of_atoms": 0.136}], "energy_above_that_mixture_meV_per_atom": 79}, "run_times": {"relaxation_and_ground_state": ["The learned potential PET-OMat, first guess at the structure, which DFT may not use (11 atoms): 7 s on 4 vCPUs (AMD EPYC).", "r²SCAN single point (11 atoms, 48 k-points, spin-polarised): 40 s on 4 vCPUs (AMD EPYC).", "r²SCAN single point, 3 runs (22 atoms, spin-polarised, light settings): from 2.1 min (120 k-points) to 3.1 min (144 k-points) on 16 vCPUs (AMD EPYC), summing to 8.0 min.", "r²SCAN relaxation, 2 runs (spin-polarised, 6 steps): 35 s (22 atoms, 96 k-points) and 36 s (11 atoms, 192 k-points) on 16 vCPUs (AMD EPYC).", "r²SCAN single point (11 atoms, 240 k-points, light settings): 15 s on 4 vCPUs (AMD EPYC).", "r²SCAN single point, 19 runs (spin-polarised): from 9 s (11 atoms, 240 k-points, light settings) to 59 s (22 atoms, 144 k-points, light settings) on 16 vCPUs, summing to 8.5 min.", "r²SCAN single point with band energies (22 atoms, 240 k-points, bands at 130 k-points, spin-polarised): 79 s on 16 vCPUs (AMD EPYC).", "r²SCAN single point with density of states (22 atoms, 64 k-points, 512-point k-mesh for the density of states, spin-polarised): 46 s on 16 vCPUs (AMD EPYC).", "r²SCAN+SOC single point with density of states (22 atoms, 64 k-points, 512-point k-mesh for the density of states): 2.6 min on 16 vCPUs (AMD EPYC).", "Together these used 6.0 vCPU-hours."]}}